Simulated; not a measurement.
{"formula": "CdS2", "space_group": "Pa-3", "property": "point defect", "of": {"defect": "As on S's site"}, "method": {"name": "DD-RSH-CAM supercell at one k-point, with the atoms held where r²SCAN left them after a search in PBEsol, and corrected for its size", "program": "VASP 6.6.1, with our DFT code for the band gap and the permittivities, and pydefect 0.10.1 for the correction", "known_error": "Four deep acceptors' levels were 0.4 to 1.2 eV deeper than measured."}, "notes": ["Charges from +1 to −1 were calculated, in a supercell of 48 atoms whose images lie 11.0 Å apart. There, at one mean-value k-point, away from Γ, VASP relaxed ten defect structures with PBEsol, and then, with r²SCAN, the best at each charge that the defect held. A relaxation stops, often at its first step in the second functional, once it is predicted to gain under 4 meV more in the first or 8 meV in the second, and that gain is counted. One that runs out of steps may have up to 50 meV left. The size correction (after Kumagai and Oba) uses a static permittivity of 13.0.", "The remaining notes are on the crystal's structure and ground state.", "The gap in r²SCAN is typically 20 to 30% too narrow, by our tests."], "caution": "Some of these results are doubtful; see the notes after them.", "structure": {"cell": {"a": 6.346}, "sites": [["Cd", "4a", 0, 0, 0], ["S", "8c", 0.4054, 0.4054, 0.4054]], "relaxed_in": "r²SCAN", "starting_structure": "a calculated one from the Materials Project"}, "values": {"stable_charges": null, "transition_levels": null}, "ground_state": {"method": "r²SCAN", "program": "our DFT code", "energy_above_hull_meV_per_atom": 51, "magnetic_order": "none"}, "notes_on_the_results": {"notes": ["VASP then ran DD-RSH-CAM on three of the defect's structures and on the perfect cell, with the atoms held. Those are the states that were stable in r²SCAN or might become so, and the hybrid hasn't tested any other charge. The valence-band top is the perfect cell's highest level, moved by r²SCAN's step from its k-point to the true top, and the gap of 2.6 eV is DD-RSH-CAM's by our DFT code. DD-RSH-CAM's share of exact exchange falls from 100% at short range to 15% at long range, which is the inverse of the crystal's electronic permittivity, and is half way between at 0.4 Å.", "Its levels in DD-RSH-CAM aren't settled, since at a charge of 0 a carrier has a wide orbital, which in so small a cell gains up to 0.3 eV too much by exchange with itself.", "Counting from the valence-band top, the study from r²SCAN's energies, in HSE06's gap of 2.2 eV, has (0/−1) not settled.", "These further numbers aren't settled. By DD-RSH-CAM's own states, at +1, 0 and −1, (0/−1) lies 0.70 eV above the valence-band top. The energy of so spread a hole depends on the cell. At its one k-point, the perfect crystal's highest filled level lies 0.04 eV below the valence-band top, and the hole gains up to 0.27 eV by exchange with itself."]}, "run_times": {"this_property": ["Our DFT code, r²SCAN DFPT permittivity and Born charges with their ground state (12 atoms, 54 k-points, further k-points of its own for the field's response): 13 s on 16 vCPUs (AMD EPYC).", "Our DFT code, RPA@r²SCAN dielectric matrix at one q-point with its ground state (12 atoms, 4 k-points, 1,066 empty bands, 150 eV screening cutoff): 35 s on 16 vCPUs (Intel Xeon).", "Our DFT code, DD-RSH-CAM single point (12 atoms, 54 k-points): 24 s on 16 vCPUs (AMD EPYC).", "Our DFT code, DD-RSH-CAM's screened stand-in single point with band energies (12 atoms, 54 k-points, bands at 2 k-points): 37 s on 16 vCPUs (AMD EPYC).", "Our DFT code, r²SCAN single point (12 atoms, 54 k-points): 6 s on 4 vCPUs (Intel Xeon).", "Our DFT code, HSE06 single point with band energies (12 atoms, 54 k-points, bands at 2 k-points): 40 s on 16 vCPUs (AMD EPYC).", "Our DFT code, r²SCAN single point with band energies (12 atoms, 5×5×5 k-mesh, bands at 4 k-points): 6 s on 4 vCPUs (AMD EPYC).", "Our DFT code, r²SCAN DFPT Γ-point phonons, permittivity and Born charges with their ground state (12 atoms, 54 k-points, further k-points of its own for the field's response): 17 s on 16 vCPUs (AMD EPYC).", "pydefect, finite-size charge corrections, 12 runs: 2 to 3 s each on 4 vCPUs (AMD EPYC), summing to 32 s.", "Its runs, timed or not, include those on the perfect crystal, and the semilocal search for the defect's structures."]}}